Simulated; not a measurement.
{"formula": "K2Bi8S13", "space_group": "C2/m", "property": "orbital make-up of the electronic states", "method": {"name": "r²SCAN+rVV10, with Löwdin's projections of the states", "program": "our DFT code", "known_error": "In our tests on 61 crystals, our DFT code and VASP agreed within 0.05 eV on a centre and 1 point on a share nine times in ten, but another choice of orbitals often changes a share by 10 to 60% of itself, and typically moves a centre by 0.1 eV, or by 0.3 for an early metal's d and 0.7 for a metal's p."}, "notes": ["Our DFT code projects the states on free atoms' orbitals, made orthogonal by Löwdin's method, and our own script averages over energy, so counts and shares are approximate.", "A shell's centre is the mean energy of the middle 80% of its filled states, over all its element's atoms, and its marks are the means around their 10% and 90% points. Its count includes its share of the bonds, so a formally empty shell has one too.", "Energies are from the valence-band top, and states are counted down to −17 eV. A shell may have gaps between its marks, so its centre is a mean and needn't be a level. Weight in a distant band can pull a mark far out, and the centre too.", "The shares of the highest filled and the lowest empty state are means over any states that are degenerate with them. Those within 0.3 eV can differ, since a flatter band nearby can outweigh that state.", "The rest of the states lies in shells that aren't named, such as most elements' outer s, or in no orbital, as between the atoms. Most metals' empty p shells aren't projected on, so their neighbours' counts and shares take in part of that weight.", "These states are calculated without spin–orbit coupling, which would split Bi 6p.", "The remaining notes are on the crystal's structure and ground state.", "Without spin–orbit coupling, the gap in r²SCAN+rVV10 of a compound of Pb, Bi or Po can be far wider than the real one, as it is in PbTe and Bi₂Te₃.", "With spin–orbit coupling a gap in r²SCAN+rVV10 is usually too narrow, so it needn't be nearer the real one than the gap without."], "values": {"filled_shells": {"K 3p": {"electrons_per_atom": 6.0, "centre_eV": -13.12, "lower_mark_eV": -13.3, "upper_mark_eV": -12.8}, "Bi 6s": {"electrons_per_atom": 2.0, "centre_eV": -9.79, "lower_mark_eV": -13.4, "upper_mark_eV": -2.8}, "Bi 6p": {"electrons_per_atom": 2.2, "centre_eV": null, "lower_mark_eV": null, "upper_mark_eV": -1.7}, "S 3p": {"electrons_per_atom": 4.7, "centre_eV": -2.01, "lower_mark_eV": -4.7, "upper_mark_eV": -0.4}}, "shares_within_0.3_eV_of_the_valence_band_top_percent": {"S 3p": 82, "Bi 6s": 13, "Bi 6p": 3, "the rest": 2}, "shares_within_0.3_eV_of_the_conduction_band_bottom_percent": {"Bi 6p": 69, "S 3p": 8, "Bi 6s": 1, "the rest": 22}, "shares_of_the_highest_filled_state_percent": {"S 3p": 81, "Bi 6s": 14, "Bi 6p": 2, "the rest": 3}, "shares_of_the_lowest_empty_state_percent": {"Bi 6p": 72, "S 3p": 2, "Bi 6s": 1, "the rest": 25}}, "structure": {"cell": {"a": 26.246, "b": 4.024, "c": 11.658, "beta": 92.03}, "sites": [["K", "4i", 0.4118, 0, 0.4487], ["Bi", "4i", 0.0767, 0, 0.2084], ["Bi", "4i", 0.1884, 0, 0.9524], ["Bi", "4i", 0.2801, 0, 0.6351], ["Bi", "4i", 0.4426, 0, 0.1225], ["S", "2a", 0, 0, 0], ["S", "4i", 0.1084, 0, 0.7718], ["S", "4i", 0.142, 0, 0.3813], ["S", "4i", 0.2542, 0, 0.1399], ["S", "4i", 0.2903, 0, 0.415], ["S", "4i", 0.3705, 0, 0.932], ["S", "4i", 0.48, 0, 0.6979]], "relaxed_in": "r²SCAN+rVV10", "starting_structure": "a guess, made by putting other elements into another crystal's structure, and relaxing or resizing it with learned potentials"}, "ground_state": {"method": "r²SCAN+rVV10", "program": "our DFT code", "energy_above_hull_meV_per_atom": 0, "magnetic_order": "none"}, "notes_on_the_results": {"notes": ["Part of Bi 6p lies far down, among the s bands, which pull its lower mark down to −12.0 eV, and can pull its centre too, which comes out at −4.08 eV, so neither is given as a value.", "The highest energy at which K 3p holds most of the states is −12.94 eV, with no empty range between that and the next filled states."]}, "run_times": {"this_property": ["Our DFT code, r²SCAN+rVV10 single point with density of states (23 atoms, 147 k-points, 980-point k-mesh for the density of states): 5.5 min on 16 vCPUs (Intel Xeon)."]}}